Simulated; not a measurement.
{"formula": "LaScGeO5", "space_group": "C2/c", "property": "large polarons", "method": {"name": "r²SCAN, by Fröhlich's model and Feynman's solution of it, from the band masses, the Born charges and the vibrations at Γ", "program": "dft", "known_error": "In our tests on six simple semiconductors and halides, the electrons' coupling lay within 20% of the value that follows from measurements in five (listed by Devreese, arXiv:cond-mat/0004497) and was half of it in CuCl (whose measured phonon we took from memory), and holes, edges of d or f bands and compounds of Pb, Bi or Po weren't tested."}, "notes": ["Masses are in electron masses, at the polar phonons' energy from each band edge, and α is the Fröhlich coupling. The model leaves out short-range forces, which can trap a carrier whatever its α.", "Here k is in the reciprocal vectors of the cell that is given.", "The remaining notes are on the crystal's structure and ground state.", "The gap in r²SCAN is typically 20 to 30% too narrow, by our tests."], "values": {"electron_frohlich_coupling": 2.63, "electron_polaron_binding_meV": 151, "electron_polaron_mass_m_e": 0.98, "hole_frohlich_coupling": 4.51, "hole_polaron_binding_meV": 276, "hole_polaron_mass_m_e": null, "mean_longitudinal_polar_phonon_meV": 56}, "structure": {"cell": {"a": 6.872, "b": 9.302, "c": 7.276, "beta": 111.63}, "sites": [["La", "4e", 0, 0.3281, 0.25], ["Sc", "4a", 0, 0, 0], ["Ge", "4e", 0, 0.6785, 0.25], ["O", "4e", 0, 0.087, 0.25], ["O", "8f", 0.1109, 0.2124, 0.6165], ["O", "8f", 0.1757, 0.4372, 0.9249]], "relaxed_in": "r²SCAN", "starting_structure": "a calculated one from the Alexandria database"}, "ground_state": {"method": "r²SCAN", "program": "dft", "energy_above_hull_meV_per_atom": 9, "magnetic_order": "none"}, "notes_on_the_results": {"notes": ["ε∞ is 3.86 and ε₀ is 21.4, and 1/ε∞ − 1/ε₀, as a mean over directions, is 0.210. The longitudinal polar modes that screen most lie between 18 and 98 meV. One mean stands for them only roughly.", "Electrons, at Γ: the conductivity mass is 0.58, and α uses ⟨√m⟩² = 0.56. Summed over the polar modes, α is 2.63, and with a mean phonon of 55 meV the length √(ħ/2mω) is 11.1 Å. The polaron is bound by 151 meV, and its mass is 0.98.", "Holes, at Γ: the conductivity mass is 1.6, and α uses ⟨√m⟩² = 1.8. Summed over the polar modes, α is 4.51, and with a mean phonon of 57 meV the length √(ħ/2mω) is 6.2 Å. The polaron is bound by 276 meV, and its mass is 7.9. With the band's anisotropy, the coupling adds to the polaron's mass, to first order, as α = 6.59 would in a round band. By direction and band, the masses run from about 0.49 to 5.2 or more, so one mass stands for them only roughly. The polaron's mass counts as no value, since at so strong a coupling it rises steeply with any error in α, and the carrier may trap itself. Another valley at a point near k = (0.55, 0.09, −0.47), 0.15 eV further from the gap, is left out.", "Each band within 0.12 eV of an edge is calculated out to 0.4 Å⁻¹ from it, and interpolated smoothly between the calculated directions. The conductivity mass is from the carriers' mean squared speed in those bands, by Boltzmann's weights. Their kT is set to two fifths of the phonons' energy, so that a parabolic band's current would be carried at that energy.", "For the coupling and the range of masses, a band is taken as a parabola in each direction, which understates α and the polaron's mass where it flattens further out. Where it doesn't reach the phonons' energy, the parabola is fitted where it comes nearest to that, and is rough. In the coupling, a split-off band counts by its Boltzmann factor at 300 K, or is left out if it's over 0.04 eV away and flat in some direction. A polaron's mass is the conductivity mass times the factor that Feynman's whole solution gives for the ellipsoid that best fits its band."]}, "run_times": {"this_property": ["r²SCAN DFPT Γ-point phonons, permittivity and Born charges with their ground state (16 atoms, 45 k-points, further k-points of its own for the field's response): 31 s on 16 vCPUs (AMD EPYC).", "r²SCAN single point with band energies (16 atoms, 45 k-points, bands at 105 k-points): 11 s on 16 vCPUs (AMD EPYC).", "r²SCAN single point with band energies, 3 runs (16 atoms, 45 k-points): from 10 s (bands at 17 k-points) to 12 s (bands at 10 k-points) on 4 vCPUs (AMD EPYC), summing to 32 s.", "Together these used 13 vCPU-minutes."]}}